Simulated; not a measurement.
{"formula": "La2GaN3", "space_group": "C2/c", "property": "point defect", "of": {"defect": "Ga on La's site", "site": ["La", "8f", 0.2395, 0.2068, 0.8491]}, "method": {"name": "r²SCAN supercell at one k-point, searched from several starting structures in PBEsol, corrected for its size, and set against HSE06's band edges", "program": "VASP 6.6.1, with our DFT code for the band edges and the permittivity, and pydefect 0.10.1 for the correction", "known_error": "This sort of defect wasn't checked systematically, but donors' levels deeper than 0.1 eV were 0.4 eV from measured ones on average, and anion vacancies' 0.6 eV, and localised holes were up to 0.8 eV too deep; formation energies were 0.5 eV off for Schottky and Frenkel pairs, nearly all in halides, and a like calculation of neutral oxygen vacancies was 0.8 eV off."}, "notes": ["The remaining notes are on the crystal's structure and ground state.", "The gap in r²SCAN is typically 20 to 30% too narrow, by our tests."], "caution": "Some of these results are doubtful; see the notes after them.", "values": {"host_band_gap_eV": 2.63, "stable_charges": null, "transition_levels": [{"charges": "+1/0", "above_valence_band_eV": null, "below_conduction_band_eV": null}, {"charges": "0/-1", "above_valence_band_eV": 2.03, "below_conduction_band_eV": 0.6}, {"charges": "-1/-2", "above_valence_band_eV": 2.08, "below_conduction_band_eV": 0.55}], "formation_energy_with_fermi_level_at_valence_band_top_eV": {"+2": null, "+1": 2.17, "0": 2.23, "-1": 4.26, "-2": 6.33, "-3": 9.29, "-4": 12.38}, "formation_energy_with_fermi_level_in_mid_gap_eV": 2.23, "growth_for_these_energies": {"chemical_potentials_from_elements_at_0_K_eV": {"Ga": -0.48, "La": -2.08}, "in_equilibrium_with": ["solid LaN from our own calculations", "solid LaGaN (structure by analogy)"]}, "unpaired_electrons": {"+1": 1, "0": 0, "-1": 1, "-2": 0}, "capture_of_a_carrier": {"charge_before": -1, "captures": "hole", "zero_phonon_line_eV": 2.03, "relaxation_energy_eV": 0.71, "mean_phonon_energy_meV": 43, "huang_rhys_factor": 16.6, "classical_barrier_to_nonradiative_capture_eV": 0.61, "emission_peak_if_radiative_eV": 1.32, "emission_width_at_300_K_eV": 0.5}}, "structure": {"cell": {"a": 5.714, "b": 10.932, "c": 11.993, "beta": 93.48}, "sites": [["La", "8f", 0.2391, 0.1053, 0.4252], ["La", "8f", 0.2395, 0.2068, 0.8491], ["Ga", "8f", 0.2308, 0.4985, 0.3372], ["N", "4e", 0, 0.5982, 0.25], ["N", "4e", 0, 0.9926, 0.25], ["N", "8f", 0.1741, 0.3229, 0.3703], ["N", "8f", 0.2176, 0.1005, 0.0286]], "relaxed_in": "r²SCAN", "starting_structure": "a calculated one from the Materials Project"}, "ground_state": {"method": "r²SCAN", "program": "our DFT code", "energy_above_hull_meV_per_atom": 0, "magnetic_order": "none"}, "notes_on_the_results": {"notes": ["Charges from +4 to −4 were calculated, in a supercell of 72 atoms whose images lie 10.2 Å apart. There, at one mean-value k-point, away from Γ, VASP relaxed 35 defect structures with PBEsol, and then, with r²SCAN, the best at each charge that the defect held. A relaxation stops, often at its first step in the second functional, once it is predicted to gain under 4 meV more in the first or 8 meV in the second, and that gain is counted. One that runs out of steps may have up to 50 meV left. The size correction (after Kumagai and Oba) uses a static permittivity of 35 to 42 by axis. Of two sites it is on the one that is lowest at a charge of 0, by 0.65 eV in PBEsol. Its other charges were started only there, and on another site its levels may differ.", "Aligned by the mean electrostatic potential, HSE06's valence-band top lies 0.45 eV below r²SCAN's, and its conduction-band bottom 0.09 eV above r²SCAN's, whose gap is 2.08 eV with the supercell's settings. Unless it is said below, a deep level stays put while those edges move, so its depth changes by that edge's shift.", "At the level (+1/0) the hole is localised on a single N (one with 1 Ga and 4 La neighbours), though it is at the point of spreading. Its energy is taken from the orbital that it empties, in the distorted cell with that orbital filled, since r²SCAN would spread it out, and moves with the valence-band top from r²SCAN to HSE06. In our tests holes that spread this far over their neighbours came out 0.2 to 0.3 eV too deep in a cell of the usual size.", "At a charge of 0, it has 3 N at 1.89 to 1.95 Å, where La had 6 N at 2.46 to 2.80 Å (of which 3 N are now 3.55 to 3.82 Å away), and lies 1.0 Å off the site. At a charge of −1, with one unpaired electron and 41% of the atoms' spin on one Ga, it has 3 N at 1.99 to 2.10 Å, where La had 6 N at 2.46 to 2.80 Å (of which 3 N are now 3.38 to 3.63 Å away), and lies 0.7 Å off the site. At a charge of −2, it has 3 N at 2.13 to 2.34 Å, where La had 6 N at 2.46 to 2.80 Å (of which 3 N are now 3.24 to 3.48 Å away), and lies 0.5 Å off the site. At a charge of +1 the defect has the localised hole. 49% of its orbital is on one N, with 9% on one La nearby. The N's bond to Ga, of 1.97 Å, hardly changes, and its 4 bonds to La, of 2.44 to 3.00 Å, lengthen by between 0.04 and 0.14 Å.", "At a charge of +2 it or the atoms near it can rearrange, but the best such structure that was found didn't come out stable: it has 3 N at 1.95 to 2.01 Å, where La had 6 N at 2.46 to 2.80 Å (of which 3 N are now 2.78 to 3.40 Å away), and lies 0.6 Å off the site, and one N atom has moved 2.0 Å off its site, and two N have formed a bond of 1.48 Å.", "By these energies the crystal can't form from N₂ at 1000 K and 1 bar (−1.03 eV for N), so the growth that needs the least of that gas is taken, whether or not it is the best.", "At a charge of −1 the defect can capture a hole from the valence-band top, which frees 2.03 eV. The atoms then move, by 3.5 amu^½ Å in mass-weighted distance, and give 0.71 eV to phonons, so the emission peaks at 1.32 eV. Of that relaxation, 0.18 eV is the correction for the cell's size, mostly for the ions' polarisation beyond it. The motion and its forces are only those within the cell. By the forces that set off that motion, the phonons' mean energy is 43 meV, and so the Huang–Rhys factor is 17. That makes the band 0.41 eV wide at half its height in the cold, and 0.50 eV at 300 K. The two states' parabolas cross 0.61 eV up, which is the classical barrier to capture without light. Any error in HSE06's gap passes into these energies. Stiff modes rule the phonons' mean energy, so the Huang–Rhys factor is a lower bound. In our tests in GaN, this method's emission peaks were 0.15 to 0.9 eV too low.", "Much of the conduction-band bottom lies on La, whose 4f levels r²SCAN misplaces, so the defect's levels are less sure than usual.", "These further numbers aren't settled. A state at a charge of +4 isn't counted, since this method can't put a further, loosely held hole on the same footing as the trapped first one. With the Fermi level at (+1/0), the uncounted state at a charge of +4 lies 1.04 eV below the two that cross there. That leaves the list of stable charges and the level (+1/0) unsettled.", "At a charge of −3 and −4, where it isn't stable, the last carriers may be the band's own, which only so small a cell holds near the defect. At a charge of +1 the hole is no deeper than so loose a carrier can come out too deep, so it may not be localised at all. The charge −1 is stable by only 0.02 eV, which is within this method's error, so it may not be stable at all. An electron that might trap itself beside it wasn't sought. Only the nearest neighbours are listed, so longer bonds may be left out. HSE06 often makes so wide a gap too narrow, by a few tenths of an eV or, in the widest, by over 2 eV, so levels may lie further from one edge or both than is given, and one just inside the true gap may be missed. The edges' error also passes into the formation energies of charged states, and of those with a shallow or localised carrier.", "With two or more holes, this defect may have a lower structure than the search found, since the atoms around it can then bond or move in more ways than were tried. So the values that this is likeliest to change aren't given, and the others are for the structures that were found."]}, "run_times": {"this_property": ["Our DFT code, r²SCAN single point (24 atoms, 30 k-points): 16 s on 4 vCPUs (AMD EPYC).", "Our DFT code, HSE06 single point with band energies (24 atoms, 30 k-points, bands at 3 k-points): 4.5 min on 16 vCPUs (AMD EPYC).", "Our DFT code, r²SCAN single point with band energies (24 atoms, 75 k-points, bands at 4 k-points): 12 s on 16 vCPUs (AMD EPYC).", "Our DFT code, r²SCAN DFPT Γ-point phonons, permittivity and Born charges with their ground state (24 atoms, 48 k-points, further k-points of its own for the field's response): 1.7 min on 16 vCPUs (AMD EPYC).", "pydefect, finite-size charge corrections, 45 runs: 2 to 5 s each on 4 vCPUs (AMD EPYC), summing to 1.8 min.", "Its runs, timed or not, include those on the perfect crystal, and any on an element, but not those behind its hull of competing phases."]}}